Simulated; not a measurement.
{"series": "on α-cristobalite SiO₂(101) with 4.9 single silanols per nm²: first M(NMe₂)₃ binds at O–H and loses NMe₂ as HNMe₂; and in this step an H atom takes the grafted group's NMe₂, as HNMe₂", "what_changes": "the central atom M", "about": "These values are gathered from the members' own records, and the series may have further members that aren't given here. A pair of members is compared in the methods that have both. The methods disagree on it if two put it in opposite orders, each by more than any stated margin, and it's otherwise too close to tell if one is within that margin. Signs are counted likewise. A percentage is null where the mean size is within the margin. Agreement between methods doesn't show that they're right.", "quantities": [{"quantity": "the reaction energy, in eV", "methods_and_checks": [{"for": ["Ga"], "about": "Plane-wave PAW DFT on slabs in the DFT code, with no zero-point terms. A learned potential proposed the structures, r²SCAN+rVV10 converged them, and any other method is a single point on those. This sort of step hasn't been checked against measurements. Where 17 of our saddles' energies from the gas were set against experiments, mostly for small molecules on silicon and metals, r²SCAN+rVV10 was off by 0.38 eV on average (70% of their mean size), and too low in 16. On the same structures the error was 0.30 eV (55%) in rev-vdW-DF2, 0.28 eV (51%) in RPBE. RPBE has no dispersion term, so can put a state that dispersion binds, as it does a large adsorbed molecule, far too high. The methods' agreement is therefore also counted without it. A value “on a cluster” is a hybrid's on the slab, corrected to the named method on a cluster that is cut from it, and so isn't independent of that hybrid's."}, {"for": ["Sb"], "about": "Plane-wave PAW DFT on slabs in the DFT code, with no zero-point terms. A learned potential proposed the structures, r²SCAN+rVV10 converged them, and any other method is a single point on those. This sort of step hasn't been checked against measurements. Where 17 of our saddles' energies from the gas were set against experiments, mostly for small molecules on silicon and metals, r²SCAN+rVV10 was off by 0.38 eV on average (70% of their mean size), and too low in 16. On the same structures the error was 0.30 eV (55%) in rev-vdW-DF2, 0.28 eV (51%) in RPBE. RPBE has no dispersion term, so can put a state that dispersion binds, as it does a large adsorbed molecule, far too high. The methods' agreement is therefore also counted without it."}], "members": [{"member": "Ga", "note": "Its own record lists a doubt. Its radical was aimed by rule.", "r²SCAN+rVV10": -0.8, "CCSD(T) on a cluster": -0.61, "HSE06-D3(BJ)": -0.77, "rev-vdW-DF2": -1.05, "RPBE": -1.58, "ωB97M-V": -0.77}, {"member": "Sb", "r²SCAN+rVV10": -1.38, "HSE06-D3(BJ)": -1.43, "rev-vdW-DF2": -1.49, "RPBE": -1.99, "ωB97M-V": -1.49}], "agreement": {"margin": 0.03, "all methods but CCSD(T) on a cluster and RPBE": {"on_each_member's_sign": {"agree": 2, "disagree": 0}, "on_each_pair's_order": {"agree": 1, "disagree": 0}}, "all methods": {"on_each_member's_sign": {"agree": 2, "disagree": 0}, "on_each_pair's_order": {"agree": 1, "disagree": 0}}, "HSE06-D3(BJ) against r²SCAN+rVV10": {"on_each_member's_sign": {"agree": 2, "disagree": 0}, "on_each_pair's_order": {"agree": 1, "disagree": 0}, "mean_difference": -0.01, "mean_absolute_difference_as_percent_of_the_mean_size": 3.7, "mean_absolute_difference_in_changes_between_members_as_percent_of_their_mean_size": 13.8}, "rev-vdW-DF2 against r²SCAN+rVV10": {"on_each_member's_sign": {"agree": 2, "disagree": 0}, "on_each_pair's_order": {"agree": 1, "disagree": 0}, "mean_difference": -0.18, "mean_absolute_difference_as_percent_of_the_mean_size": 16.5, "mean_absolute_difference_in_changes_between_members_as_percent_of_their_mean_size": 24.1}, "ωB97M-V against r²SCAN+rVV10": {"on_each_member's_sign": {"agree": 2, "disagree": 0}, "on_each_pair's_order": {"agree": 1, "disagree": 0}, "mean_difference": -0.04, "mean_absolute_difference_as_percent_of_the_mean_size": 6.4, "mean_absolute_difference_in_changes_between_members_as_percent_of_their_mean_size": 24.1}, "RPBE against r²SCAN+rVV10": {"on_each_member's_sign": {"agree": 2, "disagree": 0}, "on_each_pair's_order": {"agree": 1, "disagree": 0}, "mean_difference": -0.695, "mean_absolute_difference_as_percent_of_the_mean_size": 63.8, "mean_absolute_difference_in_changes_between_members_as_percent_of_their_mean_size": 29.3}}}]}